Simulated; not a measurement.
{"formula": "SrZnPF", "space_group": "P4/nmm", "property": "Seebeck coefficient against doping and temperature", "of": {"carriers": "holes"}, "method": {"name": "Boltzmann equation at a constant relaxation time, on r²SCAN's bands with spin–orbit coupling", "program": "The DFT code and BoltzTraP2 26.3.1", "known_error": "In our only tests with gaps over 1 eV in r²SCAN, on three oxides and TiCoSb, whose gaps reach 2.2 eV, it fell short of all 14 measured coefficients, typically by a third. Our checks add no k-points between the lines that a note describes, so a value can occasionally be off by several times what they show, above all where many bands cross near an edge, as in a supercell."}, "notes": ["Each mass is that of one parabolic band with as many holes and the same conductivity or Seebeck coefficient.", "While one sign of carrier conducts, the coefficient depends on how the relaxation time changes with energy, and not on its length. The second set of values has scattering in proportion to the density of states, which in doped crystals missed measurements by more, nearly always falling short, and sometimes had the wrong sign.", "The highest power factor is sought among the dopings of 10¹⁷ to 10²¹ per cm³ that give the coefficient the carriers' own sign, and leave the Fermi level within 0.5 eV of the gap.", "Doping only moves the Fermi level in the static crystal's bands, which is crude at 10²¹ per cm³. Phonon drag and polarons are left out, and whether the crystal can be so doped or so heated isn't calculated.", "The remaining notes are on the crystal's structure and ground state.", "The gap in r²SCAN is typically 20 to 30% too narrow, by our tests."], "caution": "Some of these results are doubtful; see the notes after them.", "structure": {"origin_choice": 2, "cell": {"a": 4.013, "c": 9.014}, "sites": [["Sr", "2c", 0.25, 0.25, 0.3412], ["Zn", "2a", 0.75, 0.25, 0], ["P", "2c", 0.25, 0.25, 0.8392], ["F", "2b", 0.75, 0.25, 0.5]], "relaxed_in": "r²SCAN", "starting_structure": "a measured one from the Crystallography Open Database"}, "values": {"net_doping_per_cm3": [1e+18, 1e+19, 1e+20, 1e+21], "seebeck_coefficient_microvolt_per_K": {"300 K": [628, 430, 234, 55], "600 K": [688, 490, 292, 97], "900 K": [702, 522, 323, 125]}, "seebeck_coefficient_with_scattering_by_density_of_states_microvolt_per_K": {"300 K": [589, 393, 213, 55], "600 K": [678, 480, 284, 96], "900 K": [556, 515, 319, 122]}, "seebeck_coefficient_by_axis_microvolt_per_K": {"a": {"300 K": [628, 430, 234, 55], "600 K": [688, 490, 292, 97], "900 K": [703, 522, 323, 125]}, "c": {"300 K": [null, null, null, null], "600 K": [null, null, null, null], "900 K": [null, null, null, null]}}, "conductivity_over_relaxation_time_1e18_per_ohm_m_s": {"300 K": [0.044, 0.44, 4.4, 45], "600 K": [0.044, 0.44, 4.4, 44], "900 K": [0.044, 0.44, 4.4, 42]}, "conductivity_over_relaxation_time_by_axis_1e18_per_ohm_m_s": {"a": {"300 K": [0.066, 0.66, 6.6, 67], "600 K": [0.066, 0.67, 6.7, 65], "900 K": [0.066, 0.65, 6.5, 63]}, "c": {"300 K": [null, null, null, null], "600 K": [null, null, null, null], "900 K": [null, null, null, null]}}, "undoped_seebeck_coefficient_microvolt_per_K": {"600 K": -330, "900 K": -196}, "undoped_seebeck_coefficient_with_scattering_by_density_of_states_microvolt_per_K": {"600 K": -943, "900 K": -629}, "undoped_seebeck_coefficient_by_axis_microvolt_per_K": {"a": {"600 K": -316, "900 K": -188}, "c": {"600 K": -987, "900 K": -661}}, "undoped_conductivity_over_relaxation_time_1e18_per_ohm_m_s": {"600 K": 0.00013, "900 K": 0.0095}, "undoped_conductivity_over_relaxation_time_by_axis_1e18_per_ohm_m_s": {"a": {"600 K": 0.00019, "900 K": 0.014}, "c": {"600 K": 8.1e-06, "900 K": 0.00047}}, "undoped_carriers_of_each_sign_per_cm3": {"600 K": 900000000000000.0, "900 K": 7.1e+16}, "fermi_level_below_the_valence_band_top_eV": {"300 K": [-0.12, -0.06, 0.01, 0.15], "600 K": [-0.29, -0.17, -0.04, 0.14], "900 K": [-0.48, -0.3, -0.11, 0.13]}, "conductivity_mass_in_electron_masses": {"300 K": [0.64, 0.64, 0.64, 0.63], "600 K": [0.63, 0.63, 0.63, 0.65], "900 K": [0.65, 0.65, 0.65, 0.67]}, "seebeck_mass_in_electron_masses": {"300 K": [2.8, 2.8, 2.8, 1.9], "600 K": [2.3, 2.3, 2.2, 1.7], "900 K": [1.9, 1.9, 1.9, 1.6]}, "highest_power_factor_over_relaxation_time_1e10_W_per_m_K2_s": {"300 K": 28, "600 K": 53, "900 K": 73}, "doping_at_that_power_factor_per_cm3": {"300 K": 2e+20, "600 K": 4e+20, "900 K": 6e+20}, "seebeck_coefficient_at_that_power_factor_microvolt_per_K": {"300 K": 160, "600 K": 173, "900 K": 174}, "gap_of_these_bands_eV": 1.17}, "ground_state": {"method": "r²SCAN", "program": "dft", "energy_above_hull_meV_per_atom": 0, "magnetic_order": "none"}, "notes_on_the_results": {"notes": ["The undoped crystal's own electrons and holes change the coefficient by 10 μV/K or more up to 10¹⁸ per cm³ at 900 K, and the second set's often at heavier doping and lower temperature too. Those values hang on the gap, and on giving electrons and holes the same relaxation time. r²SCAN usually makes a gap too narrow. HSE06 gives these bands a gap of 1.69 eV.", "The bands have a gap of 1.17 eV, against a gap of 1.19 eV without spin–orbit coupling.", "Within 0.3 eV of their top, the valence bands have maxima at Γ (one valley) and at Γ (one valley, 0.03 eV lower).", "The sums count the calculated bands' states within 1.2 eV of the band edges, with BoltzTraP2's limit on the Fermi function's argument (fd._FD_XMAX) set to 60. For the second set, our script finds the mean squared velocity at each energy in bins of 0.005 meV, on up to eight randomly shifted k-meshes.", "BoltzTraP2 interpolated the bands from 751 k-points that symmetry leaves distinct, and misses further points near the edges by about 1 meV. The crystal's lattice planes lie up to 9.0 Å apart, so each k-point near a band edge was put on a line of 16 across the zone, at right angles to those planes. As a check, the sums were repeated with lines of half as many, and with a Fourier series that is smoother from one line to the next, each time with other random shifts. That changes the given tables of Seebeck coefficients and conductivities by 4% or less, with a coefficient's size taken as at least 86 μV/K and at most 500. Any that it changes by over 5%, or doesn't give, is null, as is an axis's coefficient wherever its conductivity is. So is any mass or power factor that rests on one, or itself changes by over 10%, or whose best doping isn't settled.", "The undoped values hang on the gap, and the coefficient above all on the assumption that electrons and holes have the same relaxation time. At 600 and 900 K they hold only for a perfect crystal, since a real one's defects can outnumber so few carriers. At 300 K so few carriers cross the gap that they aren't given.", "The values without an axis are for grains of all orientations side by side. It can conduct under 5% as well along c as it does at best, so the coefficient there is of little use, and a few carriers of the other sign can set it."]}, "run_times": {"this_property": ["r²SCAN+SOC single point with band energies, 4 runs (8 atoms, 64 k-points): from 8 s (bands at 28 k-points) to 21 s (bands at 191 k-points) on 16 vCPUs (AMD EPYC), summing to 56 s.", "r²SCAN+SOC single point with band energies, 2 runs (8 atoms, 64 k-points): 2.4 min (bands at 218 k-points) and 4.5 min (bands at 217 k-points) on 4 vCPUs (Intel Xeon).", "BoltzTraP2, band interpolation and Boltzmann transport, 3 runs (8 atoms, 5 bands): from 20 s to 35 s (both of those: 751 irreducible k-points) on 4 vCPUs (AMD EPYC), summing to 81 s.", "BoltzTraP2, band interpolation and search for valleys (8 atoms, 5 bands, 322 irreducible k-points): 11 s on 4 vCPUs (Intel Xeon).", "Together these used 49 vCPU-minutes."]}}